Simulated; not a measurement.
{"formula": "RbSb2(C2O4)F5", "space_group": "P2_12_12_1", "property": "refractive index and optical absorption", "method": {"name": "r²SCAN by independent particles, moved to HSE06's gap, without excitons, local fields, phonons or spin–orbit coupling", "program": "dft", "known_error": "In our tests on 54 crystals with direct gaps over 1.2 eV, it missed the refractive index measured below the gap by 3% on average, while Abbe numbers were about a quarter too high, and absorption near the edge was often only half the measured."}, "notes": ["Local fields, which are strong in a molecule or a molecular ion, would lower the index most along its bonds, and can halve the birefringence, though they hardly changed a carbonate's. If p, d or f levels of Sb form a band edge, spin–orbit coupling mixes them, which can brighten a weak or forbidden transition, though not one that parity forbids, and can shrink the spread between polarisations.", "The remaining notes are on the crystal's structure and ground state.", "The gap in r²SCAN is typically 20 to 30% too narrow, by our tests."], "values": {"refractive_index_at_long_wavelengths": 1.65, "electronic_permittivity": 2.71, "refractive_index_at_589_nm": 1.67, "refractive_index_at_589_nm_by_polarisation": {"along a": 1.62, "along b": 1.65, "along c": 1.75}, "birefringence_at_long_wavelengths": 0.12, "birefringence_at_589_nm": 0.13, "abbe_number": 37, "onset_of_direct_absorption_at_1_per_μm_eV": 4.96, "onset_above_band_gap_eV": 0.35, "onset_of_direct_absorption_at_10_per_μm_eV": 5.95, "direct_absorption_at_589_nm_per_μm": 0, "efficiency_of_an_ideal_solar_cell_0.5_μm_thick_by_direct_absorption_percent": 0.0}, "structure": {"cell": {"a": 5.924, "b": 6.676, "c": 22.686}, "sites": [["Rb", "4a", 0.0189, 0.0059, 0.4953], ["Sb", "4a", 0.0125, 0.9892, 0.1146], ["Sb", "4a", 0.0314, 0.0483, 0.8591], ["C", "4a", 0.1798, 0.9451, 0.7355], ["C", "4a", 0.1851, 0.869, 0.2549], ["O", "4a", 0.0585, 0.7833, 0.221], ["O", "4a", 0.0567, 0.8662, 0.7744], ["O", "4a", 0.1974, 0.8856, 0.6835], ["O", "4a", 0.2182, 0.8165, 0.3094], ["F", "4a", 0.0686, 0.4244, 0.4696], ["F", "4a", 0.1791, 0.2314, 0.9189], ["F", "4a", 0.183, 0.2045, 0.0751], ["F", "4a", 0.2549, 0.8554, 0.8888], ["F", "4a", 0.2608, 0.8043, 0.0973]], "relaxed_in": "r²SCAN", "starting_structure": "a calculated one from the Materials Project"}, "ground_state": {"method": "r²SCAN", "program": "dft", "energy_above_hull_meV_per_atom": 36, "magnetic_order": "none"}, "notes_on_the_results": {"notes": ["Every transition is moved up by 1.13 eV, which makes the least direct gap 4.70 eV, as in HSE06. The band gap in HSE06 is 4.61 eV, and without phonons nothing is absorbed between the two.", "The transition across r²SCAN's least direct gap, at Γ, is weak: its Kane energy 2|p|²/m is 0.08 eV, as a mean over polarisations (0.19 along a, 0.00 along b and 0.04 along c). Several states lie at each end, and the Kane energy is summed over those at one end. The first transition at that point whose mean Kane energy is 1 eV or more lies 1.27 eV higher.", "Some polarisation reaches 1 per μm at 4.70 eV, and at 5.13 eV all of them do, a spread of 0.42 eV. By axis, it is first reached at 4.70 eV along a, 5.13 eV along b and 4.92 eV along c. In between, the strongest absorption falls back to 1.6 per μm, at 4.98 eV.", "Up to 12 eV, the mean ε₂, smoothed by 0.1 eV, has peaks of 3.4 at 7.1 eV, 2.3 at 8.3 eV, 2.4 at 9.3 eV and 2.4 at 10.7 eV.", "The onsets share the error of HSE06's gap. In our tests on crystals other than halides to which it gave 4 to 6 eV, HSE06 missed 14 measured band gaps by 0.4 eV on average, nearly always too narrow, and 28 edges of absorption by as much, either way."]}, "run_times": {"this_property": ["HSE06 single point with band energies (56 atoms, 12 k-points, bands at 6 k-points): 48 s on 32 vCPUs (AMD EPYC).", "r²SCAN single point with independent-particle optics (56 atoms, 24 k-points, 12-point k-mesh for the optics, 395 bands, k·p interpolation between the k-points): 71 s on 16 vCPUs (AMD EPYC).", "r²SCAN single point with independent-particle optics (56 atoms, 24 k-points, 1 k-point for the optics, 102 empty bands): 67 s on 16 vCPUs (AMD EPYC).", "Together these used 62 vCPU-minutes."]}}